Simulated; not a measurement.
{"formula": "CsNaLaF5", "space_group": "C2/c", "property": "electric field gradients and quadrupole couplings", "method": {"name": "r²SCAN", "program": "dft", "known_error": "In our tests on 74 crystals, 83 quadrupole couplings of various elements lay typically 10% from the measured ones, and within 25% four times in five, though small ones can be far off."}, "notes": ["The gradients are for atoms at rest. Vzz is the tensor's principal value of largest size. A coupling is the size of eQVzz/h, for the isotope's tabulated quadrupole moment Q (Stone, IAEA, INDC(NDS)-0833, 2021). A site's number counts its element's sites in the structure's order.", "The remaining notes are on the crystal's structure and ground state.", "The gap of a halide in r²SCAN is typically 25 to 35% too narrow, by our tests."], "caution": "Some of these results are doubtful; see the notes after them.", "values": {"sites": {"Cs": {"Vzz_1e21_V_per_m2": 10.4, "asymmetry": 0.11, "isotope": "133Cs", "quadrupole_coupling_size_MHz": 0.864, "highest_NQR_line_MHz": 0.185}, "Na": {"Vzz_1e21_V_per_m2": 0.48, "asymmetry": 1.0, "isotope": "23Na", "quadrupole_coupling_size_MHz": 1.21, "highest_NQR_line_MHz": 0.698}, "La": {"Vzz_1e21_V_per_m2": 7.31, "asymmetry": 0.42, "isotope": "139La", "quadrupole_coupling_size_MHz": 36.4, "highest_NQR_line_MHz": 7.66}, "F1": {"Vzz_1e21_V_per_m2": 1.19, "asymmetry": 0.56}, "F2": {"Vzz_1e21_V_per_m2": -0.58, "asymmetry": 0.78}, "F3": {"Vzz_1e21_V_per_m2": 0.53, "asymmetry": 0.68}}}, "structure": {"cell": {"a": 8.067, "b": 11.132, "c": 8.938, "beta": 112.83}, "sites": [["Cs", "4e", 0, 0.3354, 0.25], ["Na", "4e", 0, 0.6855, 0.25], ["La", "4a", 0, 0, 0], ["F", "4e", 0, 0.0677, 0.25], ["F", "8f", 0.091, 0.1919, 0.6012], ["F", "8f", 0.2021, 0.4416, 0.9073]], "relaxed_in": "r²SCAN", "starting_structure": "a calculated one from the Alexandria database"}, "ground_state": {"method": "r²SCAN", "program": "dft", "energy_above_hull_meV_per_atom": 109, "magnetic_order": "none"}, "notes_on_the_results": {"notes": ["Where the asymmetry is near 1, Vzz's sign and axis say little."]}, "run_times": {"this_property": ["r²SCAN single point with electric field gradients (16 atoms, 96 k-points): 6 s on 16 vCPUs (Intel Xeon)."]}}